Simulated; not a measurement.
{"formula": "Ga2Se3", "space_group": "Cc", "property": "point defect", "of": {"defect": "Se vacancy", "site": ["Se", "4a", 0.1342, 0.4146, 0.3631]}, "method": {"name": "r²SCAN supercell at one k-point, searched from several starting structures in PBEsol, corrected for its size, and set against HSE06's band edges", "program": "VASP 6.6.1, with our DFT code for the band edges and the permittivity, and pydefect 0.10.1 for the correction", "known_error": "Seven anion vacancies' levels were 0.6 eV from measured ones on average; formation energies were 0.5 eV off for Schottky and Frenkel pairs, nearly all in halides, and a like calculation of neutral oxygen vacancies was 0.8 eV off."}, "notes": ["The remaining notes are on the crystal's structure and ground state.", "The gap in r²SCAN is typically 20 to 30% too narrow, by our tests."], "caution": "Some of these results are doubtful; see the notes after them.", "values": {"host_band_gap_eV": 2.11, "stable_charges": [2, 0, -1, -2], "transition_levels": [{"charges": "+2/0", "above_valence_band_eV": 0.15, "below_conduction_band_eV": 1.96}, {"charges": "0/-1", "above_valence_band_eV": 1.79, "below_conduction_band_eV": 0.31}, {"charges": "-1/-2", "above_valence_band_eV": 1.85, "below_conduction_band_eV": 0.26}], "formation_energy_with_fermi_level_at_valence_band_top_eV": {"+2": 0.63, "+1": 1.74, "0": 0.93, "-1": 2.72, "-2": 4.57}, "formation_energy_with_fermi_level_in_mid_gap_eV": 0.93, "growth_for_these_energies": {"favours_the_defect": "most", "chemical_potentials_from_elements_at_0_K_eV": {"Se": -0.73}, "in_equilibrium_with": ["solid Ga₇Se₁₀ (structure by analogy)"]}, "opposite_growth": {"chemical_potentials_from_elements_at_0_K_eV": {"Se": 0.0}, "in_equilibrium_with": ["elemental Se"], "adds_to_formation_energy_eV": 0.73}, "unpaired_electrons": {"+2": 0, "0": 0, "-1": 1, "-2": 0}, "capture_of_a_carrier": {"charge_before": -1, "captures": "hole", "zero_phonon_line_eV": 1.79, "relaxation_energy_eV": 0.48, "mean_phonon_energy_meV": 17, "huang_rhys_factor": 28.1, "classical_barrier_to_nonradiative_capture_eV": 0.91, "emission_peak_if_radiative_eV": 1.32, "emission_width_at_300_K_eV": 0.38}}, "structure": {"cell": {"a": 6.727, "b": 11.829, "c": 6.696, "beta": 108.6}, "sites": [["Ga", "4a", 0, 0.085, 0], ["Ga", "4a", 0.032, 0.2514, 0.5036], ["Se", "4a", 0.1342, 0.4146, 0.3631], ["Se", "4a", 0.145, 0.2565, 0.8898], ["Se", "4a", 0.1617, 0.0782, 0.3849]], "relaxed_in": "r²SCAN", "starting_structure": "a measured one from the Crystallography Open Database"}, "ground_state": {"method": "r²SCAN", "program": "our DFT code", "energy_above_hull_meV_per_atom": 0, "magnetic_order": "none"}, "notes_on_the_results": {"notes": ["Charges from +2 to −2 were calculated, in a supercell of 50 atoms whose images lie 10.9 Å apart. There, at one mean-value k-point, away from Γ, VASP relaxed 15 defect structures with PBEsol, and then, with r²SCAN, the best at each charge that the defect held. A relaxation stops, often at its first step in the second functional, once it is predicted to gain under 4 meV more in the first or 8 meV in the second, and that gain is counted. One that runs out of steps may have up to 50 meV left. The size correction (after Kumagai and Oba) uses a static permittivity of 9.5 to 12.0 by axis. Of three sites it is on the one that is lowest at a charge of +2, by 0.42 and 0.51 eV in PBEsol. Its other charges were started only there, and on another site its levels may differ.", "Aligned by the mean electrostatic potential, HSE06's valence-band top lies 0.29 eV below r²SCAN's, and its conduction-band bottom 0.22 eV above r²SCAN's, whose gap is 1.60 eV with the supercell's settings. Unless it is said below, a deep level stays put while those edges move, so its depth changes by that edge's shift.", "The level (+2/0) takes more than one electron at once (negative U), and there the charge +1 lies 0.96 eV higher.", "At a charge of +2, its 2 nearest Ga (at first 2.34 Å away) move about 0.8 Å outwards. At a charge of 0, its 2 nearest Ga (at first 2.34 Å away) move about 0.4 Å inwards. At a charge of −1, with one unpaired electron and 61% of the atoms' spin on two Ga and one Se, its 2 nearest Ga (at first 2.34 Å away) move about 0.45 Å inwards. At a charge of −2, its 2 nearest Ga (at first 2.34 Å away) move about 0.55 Å inwards.", "At a charge of −1 the defect can capture a hole from the valence-band top, which frees 1.79 eV. The atoms then move, by 5.8 amu^½ Å in mass-weighted distance, and give 0.48 eV to phonons, so the emission peaks at 1.32 eV. Of that relaxation, 0.08 eV is the correction for the cell's size, mostly for the ions' polarisation beyond it. The motion and its forces are only those within the cell. By the forces that set off that motion, the phonons' mean energy is 17 meV, and so the Huang–Rhys factor is 28. That makes the band 0.21 eV wide at half its height in the cold, and 0.38 eV at 300 K. The two states' parabolas cross 0.91 eV up, which is the classical barrier to capture without light. Any error in HSE06's gap passes into these energies. Stiff modes rule the phonons' mean energy, so the Huang–Rhys factor is a lower bound. In our tests in GaN, this method's emission peaks were 0.15 to 0.9 eV too low.", "That near the valence-band top, and at so high a charge, (+2/0) may not lie in the gap at all, given the error of the correction for the cell's size. That near the conduction-band bottom, and at so high a charge, (−1/−2) may not lie in the gap at all, given the error of the correction for the cell's size.", "The level (+2/0) lies inside r²SCAN's own valence band, and would leave the gap if it moved with that edge to HSE06's. The charge −1 is stable by only 0.03 eV, which is within this method's error, so it may not be stable at all.", "The remaining notes are on the crystal's structure and ground state.", "Only estimates put some other structures of this formula higher, so one may still be lower. They rest partly on a stored DFT result in VASP's r²SCAN, shifted by a fit to the scale of our DFT code's r²SCAN, and partly on a structure that a learned potential relaxed, and DFT didn't."]}, "run_times": {"this_property": ["Our DFT code, r²SCAN single point (10 atoms, 36 k-points): 5 s on 4 vCPUs (AMD EPYC 9R05).", "Our DFT code, HSE06 single point with band energies (10 atoms, 36 k-points, bands at 1 k-point): 69 s on 16 vCPUs (AMD EPYC).", "Our DFT code, r²SCAN single point with band energies (10 atoms, 80 k-points, bands at 4 k-points): 47 s on 4 vCPUs (Intel Xeon).", "Our DFT code, r²SCAN DFPT Γ-point phonons, permittivity and Born charges with their ground state (10 atoms, 4×4×4 k-mesh, 6×6×6 k-mesh for the density and further k-points of its own for the field's response): 2.1 min on 16 vCPUs (AMD EPYC).", "pydefect, finite-size charge corrections, 17 runs: 2 to 3 s each on 4 vCPUs (Intel Xeon), summing to 35 s.", "Its runs, timed or not, include those on the perfect crystal, and any on an element, but not those behind its hull of competing phases."]}}